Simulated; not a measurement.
{"series": "Ions by the loss of I from ZrIₙ, in the gas", "what_changes": "the number of I ligands, n", "about": "These values are gathered from the members' own records, and the series may have further members that aren't given here. A pair of members is compared in the methods that have both. The methods disagree on it if two put it in opposite orders, each by more than any stated margin, and it's otherwise too close to tell if one is within that margin. Signs are counted likewise. A percentage is null where the mean size is within the margin. Agreement between methods doesn't show that they're right.", "quantities": [{"quantity": "the threshold at 0 K of dissociative attachment, with the electron on what is lost, in eV", "methods_and_checks": ["A threshold is the least energy that an electron has to bring for the parts at rest, with no barrier or resonance calculated, and a negative one means that the step gives out energy. Single points in PySCF, in a triple-zeta basis with diffuse functions (quadruple zeta for CCSD(T)), on ωB97X-D3(BJ) structures, with a shared spin–orbit shift and, unless the value is vertical, zero-point energy. A member may never have been made. Each ion has the lowest form that any start reached. Other isomers weren't searched for, and may lie lower. Thresholds of attachment aren't checked against measurements."], "members": [{"member": "e⁻ + ZrI → Zr + I⁻", "note": "The doublet of ZrI lies too close to its quartet to be sure of its spin. One determinant may give only part of the spin–orbit lowering of the free Zr, so thresholds that produce it may be too high.", "ωB97M-V": 0.19, "PBE0-D3(BJ)": 0.66, "r²SCAN-D4": 0.66, "B2GP-PLYP-D3(BJ)": 0.41, "CCSD(T)": 0.09}, {"member": "e⁻ + ZrI2 → ZrI + I⁻", "note": "The doublet of ZrI lies too close to its quartet to be sure of its spin.", "ωB97M-V": 0.87, "PBE0-D3(BJ)": 0.87, "r²SCAN-D4": 0.8, "B2GP-PLYP-D3(BJ)": 1.13, "CCSD(T)": 1.02}, {"member": "e⁻ + ZrI3 → ZrI2 + I⁻", "ωB97M-V": 0.67, "PBE0-D3(BJ)": 0.75, "r²SCAN-D4": 0.73, "B2GP-PLYP-D3(BJ)": 0.96, "CCSD(T)": 0.77}, {"member": "e⁻ + ZrI4 → ZrI3 + I⁻", "ωB97M-V": 0.28, "PBE0-D3(BJ)": 0.45, "r²SCAN-D4": 0.41, "B2GP-PLYP-D3(BJ)": 0.72, "CCSD(T)": 0.43}], "agreement": {"margin": 0.05, "all methods": {"on_each_member's_sign": {"agree": 4, "disagree": 0}, "on_each_pair's_order": {"agree": 5, "disagree": 1}}, "PBE0-D3(BJ) against ωB97M-V": {"on_each_member's_sign": {"agree": 4, "disagree": 0}, "on_each_pair's_order": {"agree": 5, "disagree": 1}, "mean_difference": 0.18, "mean_absolute_difference_as_percent_of_the_mean_size": 35.8, "mean_absolute_difference_in_changes_between_members_as_percent_of_their_mean_size": 61.7}, "r²SCAN-D4 against ωB97M-V": {"on_each_member's_sign": {"agree": 4, "disagree": 0}, "on_each_pair's_order": {"agree": 5, "disagree": 1}, "mean_difference": 0.147, "mean_absolute_difference_as_percent_of_the_mean_size": 36.3, "mean_absolute_difference_in_changes_between_members_as_percent_of_their_mean_size": 69.5}, "B2GP-PLYP-D3(BJ) against ωB97M-V": {"on_each_member's_sign": {"agree": 4, "disagree": 0}, "on_each_pair's_order": {"agree": 6, "disagree": 0}, "mean_difference": 0.302, "mean_absolute_difference_as_percent_of_the_mean_size": 60.2, "mean_absolute_difference_in_changes_between_members_as_percent_of_their_mean_size": 28.4}, "CCSD(T) against ωB97M-V": {"on_each_member's_sign": {"agree": 4, "disagree": 0}, "on_each_pair's_order": {"agree": 6, "disagree": 0}, "mean_difference": 0.075, "mean_absolute_difference_as_percent_of_the_mean_size": 24.9, "mean_absolute_difference_in_changes_between_members_as_percent_of_their_mean_size": 32.9}}}, {"quantity": "the threshold at 0 K of dissociative ionisation, in eV", "methods_and_checks": ["A threshold is the least energy that an electron has to bring for the parts at rest, with no barrier or resonance calculated, and a negative one means that the step gives out energy. Single points in PySCF, in a triple-zeta basis with diffuse functions (quadruple zeta for CCSD(T)), on ωB97X-D3(BJ) structures, with a shared spin–orbit shift and, unless the value is vertical, zero-point energy. A member may never have been made. Each ion has the lowest form that any start reached. Other isomers weren't searched for, and may lie lower. The check that follows covers only the members that are marked as within it. On 16 measured thresholds of dissociative ionisation (of halomethanes, three hydrides and three carbonyls), ωB97M-V is off by a mean of 0.25 eV (2.1%), which passes the limit of 3% that was set beforehand, as do its trends."], "members": [{"member": "e⁻ + ZrI → Zr⁺ + I + 2 e⁻", "note": "The spin–orbit shift, which is only rough for a transition metal's ions, is 0.28 eV for this value. The doublet of ZrI lies too close to its quartet to be sure of its spin. Its own record has more doubts.", "ωB97M-V": 9.67, "PBE0-D3(BJ)": 9.95, "r²SCAN-D4": 10.02, "B2GP-PLYP-D3(BJ)": 9.84, "CCSD(T)": 9.65}, {"member": "e⁻ + ZrI2 → ZrI⁺ + I + 2 e⁻", "ωB97M-V": 10.25, "PBE0-D3(BJ)": 10.34, "r²SCAN-D4": 10.36, "B2GP-PLYP-D3(BJ)": 10.39, "CCSD(T)": 10.33}, {"member": "e⁻ + ZrI3 → ZrI2⁺ + I + 2 e⁻", "note": "The spin–orbit shift, which is only rough for a transition metal's ions, is 0.30 eV for this value.", "ωB97M-V": 10.67, "PBE0-D3(BJ)": 10.7, "r²SCAN-D4": 10.7, "B2GP-PLYP-D3(BJ)": 10.8, "CCSD(T)": 10.72}, {"member": "e⁻ + ZrI4 → ZrI3⁺ + I + 2 e⁻", "note": "The spin–orbit shift, which is only rough for a transition metal's ions, is 0.31 eV for this value.", "ωB97M-V": 10.76, "PBE0-D3(BJ)": 10.77, "r²SCAN-D4": 10.75, "B2GP-PLYP-D3(BJ)": 10.87, "CCSD(T)": 10.74}], "agreement": {"margin": 0.05, "all methods": {"on_each_member's_sign": {"agree": 4, "disagree": 0}, "on_each_pair's_order": {"agree": 5, "disagree": 0, "too_close_to_tell": 1}}, "PBE0-D3(BJ) against ωB97M-V": {"on_each_member's_sign": {"agree": 4, "disagree": 0}, "on_each_pair's_order": {"agree": 6, "disagree": 0}, "mean_difference": 0.102, "mean_absolute_difference_as_percent_of_the_mean_size": 1.0, "mean_absolute_difference_in_changes_between_members_as_percent_of_their_mean_size": 23.6}, "r²SCAN-D4 against ωB97M-V": {"on_each_member's_sign": {"agree": 4, "disagree": 0}, "on_each_pair's_order": {"agree": 5, "disagree": 0, "too_close_to_tell": 1}, "mean_difference": 0.12, "mean_absolute_difference_as_percent_of_the_mean_size": 1.2, "mean_absolute_difference_in_changes_between_members_as_percent_of_their_mean_size": 31.4}, "B2GP-PLYP-D3(BJ) against ωB97M-V": {"on_each_member's_sign": {"agree": 4, "disagree": 0}, "on_each_pair's_order": {"agree": 6, "disagree": 0}, "mean_difference": 0.138, "mean_absolute_difference_as_percent_of_the_mean_size": 1.3, "mean_absolute_difference_in_changes_between_members_as_percent_of_their_mean_size": 5.1}, "CCSD(T) against ωB97M-V": {"on_each_member's_sign": {"agree": 4, "disagree": 0}, "on_each_pair's_order": {"agree": 5, "disagree": 0, "too_close_to_tell": 1}, "mean_difference": 0.0225, "mean_absolute_difference_as_percent_of_the_mean_size": 0.4, "mean_absolute_difference_in_changes_between_members_as_percent_of_their_mean_size": 10.0}}}, {"quantity": "the threshold at 0 K of dissociative attachment, with the electron on what remains, in eV", "methods_and_checks": ["A threshold is the least energy that an electron has to bring for the parts at rest, with no barrier or resonance calculated, and a negative one means that the step gives out energy. Single points in PySCF, in a triple-zeta basis with diffuse functions (quadruple zeta for CCSD(T)), on ωB97X-D3(BJ) structures, with a shared spin–orbit shift and, unless the value is vertical, zero-point energy. A member may never have been made. Each ion has the lowest form that any start reached. Other isomers weren't searched for, and may lie lower. Thresholds of attachment aren't checked against measurements."], "members": [{"member": "e⁻ + ZrI → Zr⁻ + I", "note": "The spin–orbit shift, which is only rough for a transition metal's ions, is 0.28 eV for this value. The doublet of ZrI lies too close to its quartet to be sure of its spin. Its own record has more doubts.", "ωB97M-V": 2.82, "PBE0-D3(BJ)": 3.03, "r²SCAN-D4": 2.99, "B2GP-PLYP-D3(BJ)": 3.13, "CCSD(T)": 2.71}, {"member": "e⁻ + ZrI2 → ZrI⁻ + I", "note": "In the reference determinant of B2GP-PLYP-D3(BJ), ZrI⁻ is a mixture of spins (⟨S²⟩ is 2.24, against 2.00 for a pure triplet), which makes B2GP-PLYP-D3(BJ) less sure.", "ωB97M-V": 2.54, "PBE0-D3(BJ)": 2.79, "r²SCAN-D4": 2.81, "B2GP-PLYP-D3(BJ)": 2.87, "CCSD(T)": 2.55}, {"member": "e⁻ + ZrI3 → ZrI2⁻ + I", "note": "The methods disagree on the spin of ZrI2⁻: the quartet is lower in PBE0-D3(BJ) and r²SCAN-D4, by up to 0.13 eV. The relaxed ZrI2⁻ is taken as the doublet in every method. The spin–orbit shift, which is only rough for a transition metal's ions, is 0.30 eV for this value.", "ωB97M-V": 1.85, "PBE0-D3(BJ)": 2.23, "r²SCAN-D4": 2.23, "B2GP-PLYP-D3(BJ)": 2.28, "CCSD(T)": 1.99}, {"member": "e⁻ + ZrI4 → ZrI3⁻ + I", "note": "The singlet of ZrI3⁻ lies too close to its triplet to be sure of its spin.", "ωB97M-V": 1.29, "PBE0-D3(BJ)": 1.59, "r²SCAN-D4": 1.62, "B2GP-PLYP-D3(BJ)": 1.97, "CCSD(T)": 1.6}], "agreement": {"margin": 0.05, "all methods": {"on_each_member's_sign": {"agree": 4, "disagree": 0}, "on_each_pair's_order": {"agree": 6, "disagree": 0}}, "PBE0-D3(BJ) against ωB97M-V": {"on_each_member's_sign": {"agree": 4, "disagree": 0}, "on_each_pair's_order": {"agree": 6, "disagree": 0}, "mean_difference": 0.285, "mean_absolute_difference_as_percent_of_the_mean_size": 13.4, "mean_absolute_difference_in_changes_between_members_as_percent_of_their_mean_size": 10.6}, "r²SCAN-D4 against ωB97M-V": {"on_each_member's_sign": {"agree": 4, "disagree": 0}, "on_each_pair's_order": {"agree": 6, "disagree": 0}, "mean_difference": 0.288, "mean_absolute_difference_as_percent_of_the_mean_size": 13.5, "mean_absolute_difference_in_changes_between_members_as_percent_of_their_mean_size": 13.1}, "B2GP-PLYP-D3(BJ) against ωB97M-V": {"on_each_member's_sign": {"agree": 4, "disagree": 0}, "on_each_pair's_order": {"agree": 6, "disagree": 0}, "mean_difference": 0.437, "mean_absolute_difference_as_percent_of_the_mean_size": 20.6, "mean_absolute_difference_in_changes_between_members_as_percent_of_their_mean_size": 22.9}, "CCSD(T) against ωB97M-V": {"on_each_member's_sign": {"agree": 4, "disagree": 0}, "on_each_pair's_order": {"agree": 6, "disagree": 0}, "mean_difference": 0.0875, "mean_absolute_difference_as_percent_of_the_mean_size": 6.7, "mean_absolute_difference_in_changes_between_members_as_percent_of_their_mean_size": 26.3}}}]}